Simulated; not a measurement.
{"material": "amorphous Ta₂Zr₂O₉ on Si", "family": "amorphous insulators on silicon, germanium and other cubic channels", "design": {"channel": "Si", "host": "Zr", "guest": "Ta", "share": 0.5, "nitrogen": 0}, "what": "one periodic stack of amorphous Ta₂Zr₂O₉ and Si(001), with two interfaces", "formula": "Ta16Zr16O88Si88", "method": "A stack is periodic, with two abrupt interfaces on Si(001), and has no native oxide, interlayer, hydrogen or fixed charge. The insulator has just enough extra anions to take the electrons of the faces' cut bonds. The insulator was melted and quenched between the faces by the learned potential PET-MAD, with every mass set to 25 u, under restraints that keep the channel whole, its back bonds free of anions, the anions apart and the film unpolarised. Then r²SCAN relaxed it for up to about eight steps at one k-point, with the channel's inner planes held, and lined up the two sides by the potentials at their atoms. The insulator's edges are medians over 6 cells of the glass alone, which PET-MAD quenched and r²SCAN relaxed. They are from PBE0 with 1/ε∞ of exact exchange, in one snapshot of PET-MAD's zero-point and 300 K vibrations. The channel's edges are HSE06's at r²SCAN's lattice, with the valence edge raised as spin–orbit coupling raises r²SCAN's. The code is our DFT code, but for the channel's lattice and spin–orbit shift and the glass's ε∞, which are VASP's.", "check_against_measurements": {"summary": "This method failed its check, against internal photoemission from one group on 12 channels and photoemission from seven groups on silicon. Between channels, a change in the insulator's conduction edge over the channel's valence edge was 0.68 eV off (root mean square), where 0.5 was allowed and predicting no change gives 0.70. A change of insulator was 0.69 eV off for electrons, against 0.64, and 0.87 for holes, against 0.92. Without silica, both were about twice as far off as predicting no change. Against internal photoemission, the conduction edges of insulators other than silica lay 0.5 eV too low on silicon, on average, and 0.5 eV too high on germanium. Barriers for holes were 0.7 eV too high on average, and Al₂O₃'s and HfO₂'s on silicon 0.9 to 2.3 eV too high. Nine of the alloy channels weren't compared, SiGe among them. The channel's gap, which the barrier for electrons subtracts, is unchecked, as are the density, the permittivity and the bonds.", "properties": {}}, "caveats": ["The potential feels no long-range field, and it sets where the ions near the interface end up, and so the interface's dipole. Melting eight pairs again in r²SCAN moved their mean barriers by up to 0.7 eV, and the standard errors leave that out.", "A stack has a gap if r²SCAN gives it over 0.3 eV at its one k-point. The others are averaged in, and the mean is unsound if they are the majority.", "By our own rule, a cell is partly crystallised if its cations' strongest Bragg peak is over half a perfect crystal's. Glassy ones have 0.15 to 0.4 of it, and some lie between.", "The hybrid's gaps of these glasses can miss those of real films by about 2 eV either way. Silica's is 9.9 eV against a measured 8.9 (Afanas'ev and Stesmans, 2000)."], "against_photoemission": "This very pair wasn't compared. In the check's Ta₂O₅ on Si, the barrier for holes is 0.53 eV above one group's measured value. In the check's ZrO₂ on Si, the insulator's conduction edge over the channel's valence edge is 0.57 eV below the median of 3 series of measurements (whose values span 1.0 eV), and the barrier for holes is 0.30 eV above the median of 3 series of measurements (whose values span 0.6 eV). This design may miss by another amount.", "this_stack": {"electron_barrier_ev": 0.847, "hole_barrier_ev": 3.59, "r2scan_gap_at_one_k_point_ev": 0.995}, "mean_of_all_stacks": {"electron_barrier_ev": 0.8, "hole_barrier_ev": 3.636, "percent_with_a_gap": 100.0}, "partly_crystallised": false, "strongest_bragg_peak_of_the_cations": 0.267, "mean_atom_of_the_channel_faces": {"bonds_to_insulator_anions": 2.0, "bonds_to_insulator_cations": 0.0, "bonds_along_the_face": 0.0, "share_with_under_four_bonds": 0.0}, "largest_force_left_ev_angstrom": 0.081, "quench_ps": 13.8, "structure_from_learned_potential": {"lattice_angstrom": [[10.88, 0.0, 0.0], [0.0, 10.88, 0.0], [0.0, 0.0, 30.885]], "sites_fractional": [["Si", 0.0282, 0.0188, 0.4467], ["Si", 0.2394, 0.2329, 0.4426], ["Si", 0.0185, 0.5252, 0.4417], ["Si", 0.2345, 0.7204, 0.441], ["Si", 0.5276, 0.0193, 0.4428], ["Si", 0.73, 0.2258, 0.4352], ["Si", 0.5189, 0.5073, 0.441], ["Si", 0.7303, 0.7122, 0.4449], ["Si", 0.1252, 0.3745, 0.3997], ["Si", 0.3812, 0.1241, 0.3983], ["Si", 0.1279, 0.8724, 0.4002], ["Si", 0.3773, 0.6174, 0.3968], ["Si", 0.625, 0.3729, 0.3942], ["Si", 0.8817, 0.116, 0.3982], ["Si", 0.6295, 0.8683, 0.4008], ["Si", 0.876, 0.6249, 0.3967], ["Si", 0.0, 0.2498, 0.354], ["Si", 0.2514, 0.9993, 0.3544], ["Si", 0.0003, 0.754, 0.3537], ["Si", 0.2492, 0.496, 0.3531], ["Si", 0.4976, 0.2495, 0.3518], ["Si", 0.7515, 0.9941, 0.3542], ["Si", 0.5001, 0.7501, 0.3541], ["Si", 0.7522, 0.4999, 0.3521], ["Si", 0.125, 0.125, 0.3082], ["Si", 0.375, 0.375, 0.3082], ["Si", 0.125, 0.625, 0.3082], ["Si", 0.375, 0.875, 0.3082], ["Si", 0.625, 0.125, 0.3082], ["Si", 0.875, 0.375, 0.3082], ["Si", 0.625, 0.625, 0.3082], ["Si", 0.875, 0.875, 0.3082], ["Si", 0.0, 0.0, 0.2642], ["Si", 0.25, 0.25, 0.2642], ["Si", 0.0, 0.5, 0.2642], ["Si", 0.25, 0.75, 0.2642], ["Si", 0.5, 0.0, 0.2642], ["Si", 0.75, 0.25, 0.2642], ["Si", 0.5, 0.5, 0.2642], ["Si", 0.75, 0.75, 0.2642], ["Si", 0.125, 0.375, 0.2202], ["Si", 0.375, 0.125, 0.2202], ["Si", 0.125, 0.875, 0.2202], ["Si", 0.375, 0.625, 0.2202], ["Si", 0.625, 0.375, 0.2202], ["Si", 0.875, 0.125, 0.2202], ["Si", 0.625, 0.875, 0.2202], ["Si", 0.875, 0.625, 0.2202], ["Si", 0.0, 0.25, 0.1761], ["Si", 0.25, 0.0, 0.1761], ["Si", 0.0, 0.75, 0.1761], ["Si", 0.25, 0.5, 0.1761], ["Si", 0.5, 0.25, 0.1761], ["Si", 0.75, 0.0, 0.1761], ["Si", 0.5, 0.75, 0.1761], ["Si", 0.75, 0.5, 0.1761], ["Si", 0.125, 0.125, 0.1321], ["Si", 0.375, 0.375, 0.1321], ["Si", 0.125, 0.625, 0.1321], ["Si", 0.375, 0.875, 0.1321], ["Si", 0.625, 0.125, 0.1321], ["Si", 0.875, 0.375, 0.1321], ["Si", 0.625, 0.625, 0.1321], ["Si", 0.875, 0.875, 0.1321], ["Si", 0.0009, 0.9986, 0.088], ["Si", 0.2515, 0.2474, 0.0917], ["Si", 0.994, 0.5092, 0.0871], ["Si", 0.246, 0.7556, 0.0868], ["Si", 0.5004, 0.9989, 0.0851], ["Si", 0.7479, 0.2528, 0.0872], ["Si", 0.5041, 0.4992, 0.0902], ["Si", 0.7473, 0.7569, 0.0849], ["Si", 0.1317, 0.3786, 0.0517], ["Si", 0.3675, 0.1273, 0.0448], ["Si", 0.1298, 0.8883, 0.0398], ["Si", 0.3746, 0.6207, 0.0493], ["Si", 0.6341, 0.3897, 0.0432], ["Si", 0.8657, 0.1157, 0.0453], ["Si", 0.6182, 0.8767, 0.0356], ["Si", 0.8828, 0.644, 0.0391], ["Si", 0.0162, 0.2369, 0.0155], ["Si", 0.2249, 0.0416, 0.9923], ["Si", 0.0012, 0.7847, 0.9912], ["Si", 0.2761, 0.4732, 0.0063], ["Si", 0.4833, 0.273, 0.0094], ["Si", 0.7763, 0.9795, 0.9917], ["Si", 0.4902, 0.7245, 0.9978], ["Si", 0.7271, 0.549, 0.9977], ["O", 0.8029, 0.2759, 0.5714], ["Ta", 0.3331, 0.85, 0.7122], ["O", 0.53, 0.3104, 0.5728], ["Ta", 0.0517, 0.5018, 0.8416], ["O", 0.6589, 0.5817, 0.8642], ["O", 0.5207, 0.0728, 0.628], ["O", 0.5852, 0.1495, 0.7101], ["O", 0.3452, 0.817, 0.8687], ["O", 0.6873, 0.5108, 0.6687], ["O", 0.975, 0.3901, 0.888], ["O", 0.7588, 0.4952, 0.5471], ["O", 0.4799, 0.9433, 0.719], ["O", 0.8292, 0.6987, 0.6883], ["O", 0.599, 0.1732, 0.7927], ["Zr", 0.1701, 0.1846, 0.8089], ["O", 0.1125, 0.1484, 0.9853], ["O", 0.4792, 0.6319, 0.8032], ["Zr", 0.1264, 0.1093, 0.5332], ["O", 0.4828, 0.2969, 0.9067], ["Ta", 0.1753, 0.1463, 0.7063], ["O", 0.1671, 0.0288, 0.8405], ["O", 0.0209, 0.2747, 0.5233], ["O", 0.3185, 0.1393, 0.7584], ["O", 0.8928, 0.5857, 0.8563], ["O", 0.1386, 0.1233, 0.4529], ["Zr", 0.7802, 0.457, 0.8931], ["Zr", 0.9823, 0.346, 0.7435], ["O", 0.79, 0.7333, 0.5948], ["O", 0.3389, 0.7763, 0.5856], ["O", 0.2115, 0.298, 0.9176], ["O", 0.0273, 0.2127, 0.6826], ["O", 0.6194, 0.8193, 0.6613], ["Ta", 0.6044, 0.1735, 0.9177], ["O", 0.3812, 0.3727, 0.9904], ["O", 0.9627, 0.3167, 0.9737], ["O", 0.5607, 0.7607, 0.5388], ["O", 0.2624, 0.0126, 0.9423], ["O", 0.3266, 0.5045, 0.5697], ["O", 0.7643, 0.2993, 0.651], ["Ta", 0.4263, 0.2143, 0.6233], ["O", 0.7992, 0.0541, 0.639], ["O", 0.463, 0.4011, 0.8287], ["O", 0.7268, 0.3753, 0.8302], ["O", 0.8292, 0.8284, 0.8805], ["O", 0.0045, 0.9996, 0.4978], ["O", 0.6295, 0.1269, 0.4527], ["O", 0.4811, 0.9676, 0.4879], ["Ta", 0.4413, 0.7957, 0.819], ["Ta", 0.5939, 0.496, 0.8055], ["O", 0.3236, 0.1916, 0.8492], ["O", 0.467, 0.4443, 0.4846], ["Ta", 0.7001, 0.673, 0.5466], ["O", 0.7846, 0.2918, 0.4786], ["O", 0.7272, 0.302, 0.9196], ["O", 0.7906, 0.5282, 0.9513], ["O", 0.0084, 0.5198, 0.7814], ["O", 0.8796, 0.035, 0.8162], ["O", 0.3436, 0.5261, 0.8954], ["Zr", 0.6576, 0.0045, 0.6704], ["O", 0.7418, 0.039, 0.9437], ["Zr", 0.6716, 0.3988, 0.6026], ["O", 0.6085, 0.587, 0.5988], ["Zr", 0.2899, 0.6316, 0.6151], ["Zr", 0.7794, 0.21, 0.8068], ["O", 0.8639, 0.7976, 0.7943], ["O", 0.4966, 0.0499, 0.8961], ["O", 0.2184, 0.97, 0.6965], ["O", 0.1835, 0.3782, 0.8369], ["O", 0.2092, 0.5419, 0.9667], ["O", 0.3026, 0.1915, 0.6681], ["O", 0.0674, 0.0654, 0.7551], ["O", 0.1399, 0.6244, 0.8652], ["Zr", 0.9129, 0.196, 0.6211], ["Ta", 0.7644, 0.7166, 0.8391], ["O", 0.3106, 0.2283, 0.5786], ["Zr", 0.3827, 0.86, 0.5294], ["Ta", 0.8785, 0.3614, 0.5218], ["Zr", 0.2471, 0.6707, 0.9231], ["O", 0.6234, 0.6083, 0.4561], ["O", 0.6133, 0.8078, 0.8331], ["Ta", 0.7043, 0.6777, 0.6466], ["O", 0.0879, 0.7523, 0.95], ["O", 0.9746, 0.5012, 0.7023], ["Ta", 0.0483, 0.267, 0.9236], ["O", 0.1023, 0.6411, 0.6179], ["O", 0.1586, 0.2876, 0.7461], ["O", 0.2645, 0.9956, 0.5384], ["O", 0.2985, 0.7629, 0.4853], ["O", 0.2225, 0.4628, 0.6561], ["O", 0.4513, 0.9711, 0.8058], ["O", 0.58, 0.4318, 0.7505], ["Zr", 0.9037, 0.6593, 0.7448], ["O", 0.04, 0.1059, 0.5893], ["O", 0.0146, 0.8069, 0.7373], ["Zr", 0.6531, 0.338, 0.7009], ["Zr", 0.3203, 0.0189, 0.88], ["O", 0.3382, 0.7184, 0.6758], ["Ta", 0.0632, 0.4966, 0.6472], ["Zr", 0.3809, 0.366, 0.5357], ["O", 0.7212, 0.1261, 0.8664], ["Zr", 0.8493, 0.0087, 0.8843], ["O", 0.6071, 0.6346, 0.986], ["O", 0.3232, 0.7945, 0.7689], ["O", 0.9891, 0.3815, 0.6124], ["O", 0.8037, 0.9838, 0.7272], ["O", 0.3917, 0.7421, 0.9585], ["O", 0.5186, 0.3401, 0.6526], ["Ta", 0.9327, 0.9469, 0.7622], ["O", 0.9933, 0.1178, 0.9018], ["O", 0.804, 0.2858, 0.7435], ["O", 0.7438, 0.6071, 0.7834], ["O", 0.9496, 0.4905, 0.4866], ["Ta", 0.4835, 0.0884, 0.7606], ["O", 0.8898, 0.8844, 0.9778], ["O", 0.2728, 0.2671, 0.4927], ["O", 0.558, 0.1789, 0.9773], ["Ta", 0.3524, 0.3665, 0.8746], ["O", 0.976, 0.2704, 0.8047], ["O", 0.1275, 0.6217, 0.4542], ["O", 0.7819, 0.7311, 0.4945]]}, "structure_after_r2scan": {"lattice_angstrom": [[10.88, 0.0, 0.0], [0.0, 10.88, 0.0], [0.0, 0.0, 30.885]], "sites_fractional": [["Si", 0.0253, 0.0187, 0.4425], ["Si", 0.2354, 0.2334, 0.4402], ["Si", 0.0191, 0.5271, 0.4407], ["Si", 0.2334, 0.7225, 0.4388], ["Si", 0.5267, 0.022, 0.4419], ["Si", 0.7292, 0.2265, 0.4335], ["Si", 0.5196, 0.5097, 0.4398], ["Si", 0.7295, 0.7157, 0.443], ["Si", 0.1235, 0.3763, 0.3988], ["Si", 0.3795, 0.1246, 0.3979], ["Si", 0.1268, 0.8726, 0.3984], ["Si", 0.3773, 0.6191, 0.3964], ["Si", 0.6245, 0.3742, 0.3938], ["Si", 0.8799, 0.118, 0.3966], ["Si", 0.6279, 0.8707, 0.4005], ["Si", 0.8752, 0.6255, 0.3964], ["Si", 0.0002, 0.2507, 0.353], ["Si", 0.2514, 0.9997, 0.3534], ["Si", 0.9995, 0.7529, 0.3526], ["Si", 0.2496, 0.497, 0.3525], ["Si", 0.4974, 0.2493, 0.3515], ["Si", 0.7504, 0.9944, 0.3532], ["Si", 0.5006, 0.7506, 0.3535], ["Si", 0.752, 0.5001, 0.3516], ["Si", 0.125, 0.125, 0.3082], ["Si", 0.375, 0.375, 0.3082], ["Si", 0.125, 0.625, 0.3082], ["Si", 0.375, 0.875, 0.3082], ["Si", 0.625, 0.125, 0.3082], ["Si", 0.875, 0.375, 0.3082], ["Si", 0.625, 0.625, 0.3082], ["Si", 0.875, 0.875, 0.3082], ["Si", 0.0, 0.0, 0.2642], ["Si", 0.25, 0.25, 0.2642], ["Si", 0.0, 0.5, 0.2642], ["Si", 0.25, 0.75, 0.2642], ["Si", 0.5, 0.0, 0.2642], ["Si", 0.75, 0.25, 0.2642], ["Si", 0.5, 0.5, 0.2642], ["Si", 0.75, 0.75, 0.2642], ["Si", 0.125, 0.375, 0.2202], ["Si", 0.375, 0.125, 0.2202], ["Si", 0.125, 0.875, 0.2202], ["Si", 0.375, 0.625, 0.2202], ["Si", 0.625, 0.375, 0.2202], ["Si", 0.875, 0.125, 0.2202], ["Si", 0.625, 0.875, 0.2202], ["Si", 0.875, 0.625, 0.2202], ["Si", 0.0, 0.25, 0.1761], ["Si", 0.25, 0.0, 0.1761], ["Si", 0.0, 0.75, 0.1761], ["Si", 0.25, 0.5, 0.1761], ["Si", 0.5, 0.25, 0.1761], ["Si", 0.75, 0.0, 0.1761], ["Si", 0.5, 0.75, 0.1761], ["Si", 0.75, 0.5, 0.1761], ["Si", 0.125, 0.125, 0.1321], ["Si", 0.375, 0.375, 0.1321], ["Si", 0.125, 0.625, 0.1321], ["Si", 0.375, 0.875, 0.1321], ["Si", 0.625, 0.125, 0.1321], ["Si", 0.875, 0.375, 0.1321], ["Si", 0.625, 0.625, 0.1321], ["Si", 0.875, 0.875, 0.1321], ["Si", 0.9991, 0.9995, 0.0876], ["Si", 0.2517, 0.2465, 0.0919], ["Si", 0.9938, 0.5085, 0.0872], ["Si", 0.2462, 0.7543, 0.0868], ["Si", 0.5003, 0.9976, 0.0848], ["Si", 0.748, 0.2513, 0.087], ["Si", 0.5035, 0.499, 0.0899], ["Si", 0.747, 0.7556, 0.0842], ["Si", 0.1291, 0.3756, 0.0519], ["Si", 0.3662, 0.1249, 0.0446], ["Si", 0.1265, 0.8855, 0.0399], ["Si", 0.3708, 0.6171, 0.0482], ["Si", 0.6316, 0.3859, 0.0429], ["Si", 0.8628, 0.1139, 0.0433], ["Si", 0.6148, 0.8729, 0.0341], ["Si", 0.8793, 0.6384, 0.0381], ["Si", 0.0133, 0.2371, 0.0146], ["Si", 0.2209, 0.0388, 0.9942], ["Si", 0.9971, 0.7801, 0.9921], ["Si", 0.2743, 0.4649, 0.0062], ["Si", 0.4815, 0.2696, 0.0088], ["Si", 0.7735, 0.9732, 0.9906], ["Si", 0.4875, 0.717, 0.9965], ["Si", 0.7226, 0.5424, 0.9972], ["O", 0.7957, 0.2755, 0.5687], ["Ta", 0.3252, 0.8494, 0.7082], ["O", 0.5228, 0.3148, 0.5712], ["Ta", 0.05, 0.4934, 0.8408], ["O", 0.6595, 0.5737, 0.8627], ["O", 0.5127, 0.0738, 0.6214], ["O", 0.5825, 0.1478, 0.7041], ["O", 0.3464, 0.8344, 0.8628], ["O", 0.6887, 0.5055, 0.6636], ["O", 0.9783, 0.3793, 0.8866], ["O", 0.7551, 0.496, 0.5449], ["O", 0.4686, 0.9475, 0.7091], ["O", 0.8198, 0.6954, 0.6876], ["O", 0.5944, 0.1829, 0.7853], ["Zr", 0.1701, 0.1799, 0.8062], ["O", 0.1111, 0.1483, 0.9842], ["O", 0.4819, 0.6333, 0.8018], ["Zr", 0.1136, 0.1021, 0.5298], ["O", 0.4853, 0.2928, 0.902], ["Ta", 0.1672, 0.1393, 0.7027], ["O", 0.1574, 0.0321, 0.8414], ["O", 0.0176, 0.272, 0.5216], ["O", 0.3136, 0.1251, 0.7556], ["O", 0.892, 0.5771, 0.8557], ["O", 0.1343, 0.1242, 0.4516], ["Zr", 0.7805, 0.4475, 0.8921], ["Zr", 0.9792, 0.3448, 0.7425], ["O", 0.7869, 0.7323, 0.5922], ["O", 0.331, 0.7817, 0.5839], ["O", 0.2136, 0.2727, 0.9117], ["O", 0.0222, 0.2051, 0.678], ["O", 0.612, 0.8166, 0.6564], ["Ta", 0.6014, 0.1667, 0.9158], ["O", 0.3799, 0.3677, 0.9884], ["O", 0.9651, 0.3169, 0.972], ["O", 0.5573, 0.7614, 0.5366], ["O", 0.2582, 0.005, 0.9443], ["O", 0.3176, 0.5122, 0.5654], ["O", 0.7584, 0.2952, 0.6485], ["Ta", 0.4196, 0.2173, 0.6208], ["O", 0.7887, 0.0507, 0.6331], ["O", 0.4574, 0.4003, 0.8243], ["O", 0.7222, 0.3699, 0.8281], ["O", 0.8379, 0.8211, 0.8788], ["O", 0.9976, 0.9945, 0.4936], ["O", 0.6288, 0.1296, 0.4521], ["O", 0.4808, 0.9727, 0.4877], ["Ta", 0.4487, 0.7987, 0.816], ["Ta", 0.593, 0.4933, 0.804], ["O", 0.329, 0.1837, 0.843], ["O", 0.4674, 0.448, 0.4837], ["Ta", 0.6973, 0.6743, 0.5432], ["O", 0.786, 0.2942, 0.4765], ["O", 0.7308, 0.2886, 0.9162], ["O", 0.784, 0.5168, 0.9502], ["O", 0.0051, 0.5148, 0.7805], ["O", 0.8739, 0.0311, 0.8139], ["O", 0.3351, 0.5125, 0.8941], ["Zr", 0.6452, 0.0027, 0.6636], ["O", 0.7353, 0.0296, 0.9416], ["Zr", 0.6674, 0.3997, 0.6001], ["O", 0.6038, 0.5879, 0.5962], ["Zr", 0.2811, 0.6348, 0.6115], ["Zr", 0.7731, 0.2049, 0.8044], ["O", 0.8582, 0.7943, 0.7922], ["O", 0.4886, 0.0468, 0.8942], ["O", 0.2038, 0.9639, 0.6925], ["O", 0.1838, 0.3725, 0.8333], ["O", 0.2033, 0.5262, 0.9654], ["O", 0.2977, 0.1864, 0.6661], ["O", 0.0615, 0.0608, 0.753], ["O", 0.1372, 0.6166, 0.8643], ["Zr", 0.9045, 0.1925, 0.6176], ["Ta", 0.766, 0.71, 0.8388], ["O", 0.3034, 0.2361, 0.5772], ["Zr", 0.38, 0.8648, 0.5274], ["Ta", 0.8776, 0.3631, 0.52], ["Zr", 0.2401, 0.6578, 0.9247], ["O", 0.624, 0.6111, 0.4559], ["O", 0.6167, 0.8021, 0.8366], ["Ta", 0.7009, 0.6769, 0.6432], ["O", 0.0846, 0.742, 0.9512], ["O", 0.9744, 0.4988, 0.7005], ["Ta", 0.0492, 0.2539, 0.9234], ["O", 0.0929, 0.64, 0.6153], ["O", 0.1533, 0.2797, 0.7428], ["O", 0.2584, 0.9986, 0.5356], ["O", 0.2983, 0.7689, 0.4828], ["O", 0.2163, 0.4592, 0.651], ["O", 0.4904, 0.959, 0.7938], ["O", 0.5846, 0.441, 0.7473], ["Zr", 0.9003, 0.6554, 0.7431], ["O", 0.0294, 0.099, 0.5864], ["O", 0.0096, 0.8021, 0.7354], ["Zr", 0.6506, 0.337, 0.6985], ["Zr", 0.3101, 0.0209, 0.882], ["O", 0.3313, 0.7152, 0.673], ["Ta", 0.0565, 0.4941, 0.644], ["Zr", 0.3742, 0.3703, 0.533], ["O", 0.7112, 0.1163, 0.8625], ["Zr", 0.8426, 0.0017, 0.8824], ["O", 0.6035, 0.6275, 0.9835], ["O", 0.3287, 0.8002, 0.7658], ["O", 0.9799, 0.3823, 0.6085], ["O", 0.7998, 0.982, 0.7244], ["O", 0.3894, 0.7307, 0.956], ["O", 0.5121, 0.3405, 0.6514], ["Ta", 0.9262, 0.9436, 0.7599], ["O", 0.9817, 0.1096, 0.9028], ["O", 0.802, 0.2853, 0.7409], ["O", 0.7436, 0.6042, 0.7831], ["O", 0.9508, 0.4928, 0.4861], ["Ta", 0.4832, 0.0883, 0.7541], ["O", 0.8871, 0.8789, 0.9762], ["O", 0.2705, 0.2725, 0.4896], ["O", 0.5544, 0.1789, 0.9748], ["Ta", 0.3508, 0.3574, 0.8707], ["O", 0.9714, 0.2674, 0.8026], ["O", 0.1274, 0.624, 0.4535], ["O", 0.7822, 0.737, 0.4928]]}, "definitions": "The barrier for holes is the channel's valence edge less the insulator's, and that for electrons is the insulator's conduction edge less the channel's. By our own rule, the glass's valence edge passes over one filled level for every 20 anions, which in oxides usually puts it 0.2 to 0.7 eV under the highest, and with nitrogen can put it further. Its conduction edge passes over up to as many empty levels that are spread over fewer than ten atoms.", "run_times": ["r²SCAN and HSE06 on the channel's crystal in our DFT code (8 atoms): 26 s on 16 vCPUs (Intel Xeon).", "melt, quench and vibrations of the glass with PET-MAD, 6 runs (104 atoms): 978 to 2,252 s each on 4 vCPUs (AMD EPYC, Intel Xeon).", "r²SCAN relaxation of the glass in our DFT code, 6 runs (104 atoms): 138 to 628 s each on 16 vCPUs (AMD EPYC, Intel Xeon).", "levels of the glass in our DFT code, once with HSE06 and twice with dielectric-dependent PBE0, 6 runs (104 atoms): 210 to 450 s each on 16 vCPUs (AMD EPYC).", "melt and quench of the insulator on the channel with PET-MAD, 10 runs (208 atoms): 458 to 1,160 s each on 16 vCPUs (AMD EPYC, Intel Xeon).", "r²SCAN relaxation of the stack in our DFT code, 10 runs (208 atoms): 94 to 381 s each on 16 vCPUs (AMD EPYC, Intel Xeon)."]}